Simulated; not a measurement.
{"formula": "LaMnGe3", "space_group": "Cmmm", "property": "plasma frequency and Fermi velocity", "method": {"name": "r²SCAN", "program": "The DFT code and BoltzTraP2 26.3.1", "known_error": "In our tests on 28 metals, its plasma frequencies missed the measured ones by 13% in the median and were mostly too high, most of all in the magnets Fe and FeSn, at 1.7 and 2.6 times the measured."}, "notes": ["BoltzTraP2 interpolated the bands from 1145 irreducible k-points. The sums over the Fermi surface are at 300 K, without spin–orbit coupling. The plasma frequency is Drude's, unscreened. All electrons are taken to have one mean free path λ, which isn't calculated. Correlations that make electrons heavier are left out.", "These are the figures of the magnetic order that is given, and can change much with that order.", "The remaining notes are on the crystal's structure and ground state.", "r²SCAN can give a metal moments that are too large, or that the real one lacks, and can choose the wrong order."], "caution": "The crystal's structure or ground state is in some doubt; see the notes after the results.", "values": {"plasma_frequency_eV": 2.74, "rms_fermi_velocity_1e5_m_per_s": 3.87, "resistivity_times_mean_free_path_1e-16_ohm_m2": 27.1, "lowest_plasma_frequency_eV": 1.18, "highest_plasma_frequency_eV": 3.42, "resistivity_times_mean_free_path_along_best_axis_1e-16_ohm_m2": 17.6, "resistivity_times_mean_free_path_along_worst_axis_1e-16_ohm_m2": 109}, "structure": {"cell": {"a": 4.368, "b": 21.893, "c": 4.417}, "sites": [["La", "4i", 0, 0.1677, 0], ["Mn", "4j", 0, 0.3952, 0.5], ["Ge", "4i", 0, 0.4437, 0], ["Ge", "4j", 0, 0.0563, 0.5], ["Ge", "4j", 0, 0.2812, 0.5]], "relaxed_in": "r²SCAN", "starting_structure": "a calculated one from the Alexandria database"}, "ground_state": {"method": "r²SCAN", "program": "dft", "energy_above_hull_meV_per_atom": 102, "magnetic_order": "antiferromagnetic"}, "notes_on_the_results": {"notes": ["The plasma frequency is 3.42 eV along a, 3.06 along c and 1.18 along b, with a root mean square of 2.74. On their own k-mesh, these sums have 0.40 states per eV and atom at the Fermi level.", "The resistivity times λ is 17.6 × 10⁻¹⁶ Ω m² along a, 22.3 along c and 109 along b, with a harmonic mean of 27.1.", "The remaining notes are on the crystal's structure and ground state.", "Another structure of this formula, one built by analogy with a form of LaCrGe₃, in space group P6_3/mmc, lies 52 meV per atom below the crystal."]}, "run_times": {"this_property": ["r²SCAN single point with band energies, 8 runs (10 atoms, 480 k-points, spin-polarised): from 35 s (bands at 417 k-points) to 1.9 min (bands at 320 k-points) on 16 vCPUs, summing to 9.2 min.", "BoltzTraP2, band interpolation and Boltzmann transport, 4 runs (10 atoms, 12 bands): from 5 s (85 irreducible k-points) to 9 s (1,145 irreducible k-points) on 4 vCPUs (Intel Xeon), summing to 26 s.", "Together these used 2.5 vCPU-hours."]}}